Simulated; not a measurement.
{"formula": "CsBaB3O6", "space_group": "P321", "property": "orbital make-up of the electronic states", "method": {"name": "r²SCAN, with Löwdin's projections of the states", "program": "our DFT code", "known_error": "In our tests on 61 crystals, our DFT code and VASP agreed within 0.05 eV on a centre and 1 point on a share nine times in ten, but another choice of orbitals often changes a share by 10 to 60% of itself, and typically moves a centre by 0.1 eV, or by 0.3 for an early metal's d and 0.7 for a metal's p."}, "notes": ["Our DFT code projects the states on free atoms' orbitals, made orthogonal by Löwdin's method, and our own script averages over energy, so counts and shares are approximate.", "A shell's centre is the mean energy of the middle 80% of its filled states, over all its element's atoms, and its marks are the means around their 10% and 90% points. Its count includes its share of the bonds, so a formally empty shell has one too.", "What a shell has below the lowest energy that is counted, as in the 2s bands of N, O and F, is left out, so its count can be short.", "Energies are from the valence-band top, and states are counted down to −12 eV, or −17 for Cs 5p and Ba 5p. A shell may have gaps between its marks, so its centre is a mean and needn't be a level. Weight in a distant band can pull a mark far out, and the centre too.", "The shares of the highest filled and the lowest empty state are means over any states that are degenerate with them. Those within 0.3 eV can differ, since a flatter band nearby can outweigh that state.", "The empty d shell of Ba is projected on for the shares, and not for the counts.", "The empty d shell of Cs isn't projected on, so the other atoms' shares take in part of that weight.", "The d shell of Ba is wide enough to take in part of the neighbours' states, so its weight in the filled states can be too high.", "These states are calculated without spin–orbit coupling, which would split Ba 5p and Cs 5p.", "The remaining notes are on the crystal's structure and ground state.", "The gap in r²SCAN is typically 20 to 30% too narrow, by our tests."], "caution": "Some of these results are doubtful; see the notes after them.", "values": {"filled_shells": {"Cs 5p": {"electrons_per_atom": 5.9, "centre_eV": -6.75, "lower_mark_eV": -7.1, "upper_mark_eV": -6.1}, "Ba 5p": {"electrons_per_atom": 5.9, "centre_eV": -10.27, "lower_mark_eV": -10.5, "upper_mark_eV": -9.1}, "B 2p": {"electrons_per_atom": 1.1, "centre_eV": -4.83, "lower_mark_eV": -7.6, "upper_mark_eV": -1.9}, "O 2p": {"electrons_per_atom": 5.0, "centre_eV": -2.78, "lower_mark_eV": -7.2, "upper_mark_eV": -0.7}}, "shares_within_0.3_eV_of_the_valence_band_top_percent": {"O 2p": 94, "Ba 5d": 2, "the rest": 4}, "shares_within_0.3_eV_of_the_conduction_band_bottom_percent": {"Ba 5d": 12, "B 2p": 4, "O 2p": 2, "the rest": 82}, "shares_of_the_highest_filled_state_percent": {"O 2p": 95, "Ba 5d": 1, "the rest": 4}, "shares_of_the_lowest_empty_state_percent": {"Ba 5d": 11, "B 2p": 3, "O 2p": 1, "the rest": 85}}, "structure": {"cell": {"a": 12.556, "c": 7.495}, "sites": [["Cs", "3e", 0.3034, 0, 0], ["Cs", "3e", 0.635, 0, 0], ["Ba", "3f", 0.2962, 0, 0.5], ["Ba", "3f", 0.6311, 0, 0.5], ["B", "6g", 0.0417, 0.9124, 0.7143], ["B", "6g", 0.2048, 0.5791, 0.7112], ["B", "6g", 0.2666, 0.5353, 0.2902], ["O", "6g", 0.0407, 0.1245, 0.2817], ["O", "6g", 0.0853, 0.5009, 0.7041], ["O", "6g", 0.0854, 0.8367, 0.7043], ["O", "6g", 0.208, 0.414, 0.2978], ["O", "6g", 0.2061, 0.6038, 0.2867], ["O", "6g", 0.2487, 0.7066, 0.7145]], "relaxed_in": "r²SCAN", "starting_structure": "a calculated one from the Materials Project"}, "ground_state": {"method": "r²SCAN", "program": "our DFT code", "energy_above_hull_meV_per_atom": 3, "magnetic_order": "none"}, "notes_on_the_results": {"notes": ["The highest energy at which Cs 5p holds most of the states is −6.35 eV, and the next band begins 0.75 eV above that. The highest energy at which Ba 5p holds most of the states is −10.05 eV, and the next band begins 2.05 eV above that.", "The rest of the states lies in shells that aren't named, such as most elements' outer s, or in no orbital, as between the atoms. At the conduction-band bottom it is so large that the named shells are a poor description. Most metals' empty p shells aren't projected on, so their neighbours' counts and shares take in part of that weight."]}, "run_times": {"this_property": ["Our DFT code, r²SCAN single point with density of states, 2 runs (66 atoms, 36 k-points, 200-point k-mesh for the density of states): 4.5 to 5.2 min each on 16 vCPUs (AMD EPYC).", "Of these, the runs added for the analysis of the shells (methods run: r²SCAN) used 72 vCPU-minutes.", "Of these, the runs added for the analysis of the band edges (methods run: r²SCAN) used 83 vCPU-minutes.", "A calculation may also rest on runs that weren't added for it."]}}